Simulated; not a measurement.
{"formula": "Hf2Co2Ir2GaAl", "space_group": "P-4m2", "property": "surface energy and work function", "of": {"face": "(1 0 0)", "terminations": ["HfCoIrAl, with HfCoIrGa at 2.19 Å beneath it as cut", "HfCoIrGa, with HfCoIrAl at 2.19 Å beneath it as cut"]}, "method": {"name": "r²SCAN on a slab", "program": "dft", "known_error": "In our r²SCAN tests on four faces of Fe and Ni, work functions were 0.25 to 1.0 eV too low, and Fe's mean surface energy matched measurement; other magnets' are untested."}, "notes": ["The slab was started in the crystal's magnetic order, and no other was tried at the face.", "The surface stress is rough: in our test on one face of a metal, it went from 0.8 to 1.9 N/m with the mesh and the thickness.", "The moments are sizes, for each element's outermost atoms, however deep those lie. Each is within a sphere whose radius is about 0.4 of its atom's shortest bond, so a change in that bond at the face changes the value by that alone.", "The slab's two sides differ, so its energy and stress are their means, and any pair of numbers is in the order of the terminations.", "The slab is bare and stoichiometric. A learned potential (PET-OMat) chose its cut and starting positions, from which r²SCAN relaxed it, with its middle held. A reconstruction may have been missed, and no other thickness was tried.", "The values leave out spin–orbit coupling.", "The remaining notes are on the crystal's structure and ground state.", "r²SCAN can give a metal moments that are too large, or that the real one lacks, and can choose the wrong order."], "values": {"mean_surface_energy_J_per_m2": 2.18, "work_function_eV": [4.41, 4.28], "mean_tensile_surface_stress_averaged_over_directions_N_per_m": 3.8, "outer_atoms_move_out_from_slab_middle_A": [{"Hf": 0.04, "Co": -0.09, "Ir": -0.08, "Al": 0.02}, {"Hf": 0.06, "Co": -0.11, "Ir": -0.12, "Ga": 0.06}], "moment_within_spheres_of_topmost_atoms_μB": [{"Co": 1.52}, {"Co": 1.49}], "their_moment_within_spheres_in_the_crystal_μB": [{"Co": 1.45}, {"Co": 1.45}]}, "structure": {"cell": {"a": 4.378, "c": 6.197}, "sites": [["Hf", "1a", 0, 0, 0], ["Hf", "1c", 0.5, 0.5, 0.5], ["Co", "2g", 0, 0.5, 0.2505], ["Ir", "2g", 0, 0.5, 0.7469], ["Ga", "1b", 0.5, 0.5, 0], ["Al", "1d", 0, 0, 0.5]], "relaxed_in": "r²SCAN", "starting_structure": "a calculated one from the Open Quantum Materials Database", "slab": {"atoms": 24, "thickness_A": 13.1, "surface_cell": {"a": 4.38, "b": 6.2, "gamma": 90.0}}}, "ground_state": {"method": "r²SCAN", "program": "dft", "energy_above_hull_meV_per_atom": 0, "magnetic_order": "antiferromagnetic"}, "notes_on_the_results": {"notes": ["The cut breaks 14.7 Co–Ir (3.10 Å), 7.4 Hf–Al (3.10 Å), 7.4 Hf–Co (2.68 Å), 7.4 Hf–Ga (3.10 Å), 7.4 Hf–Ir (2.67 to 2.69 Å), 3.7 Co–Al (2.68 Å), 3.7 Co–Ga (2.68 Å), 3.7 Ir–Al (2.67 Å) and 3.7 Ir–Ga (2.69 Å) bonds per nm², for the two new faces together."]}, "run_times": {"this_property": ["The learned potential PET-OMat, first guess at the structure, which DFT may not use (8 atoms): 10 s on 4 vCPUs (AMD EPYC).", "The learned potential PET-OMat, screening and relaxations of candidate slabs, 4 runs (at most 96 atoms): from 17 s (1 face) to 2.6 min (13 faces) on 16 vCPUs (AMD EPYC), summing to 4.2 min.", "r²SCAN relaxation in a fixed cell, 6 runs (spin-polarised, cell with vacuum): from 99 s (24 atoms, 45 k-points, 6 steps) to 6.3 min (24 atoms, 54 k-points, 5 steps) on 16 vCPUs, summing to 21 min.", "r²SCAN single point, 10 runs (spin-polarised): from 76 s (8 atoms, 1,755 k-points) to 5.1 min (24 atoms, 104 k-points, cell with vacuum) on 16 vCPUs, summing to 28 min.", "Together these used 14 vCPU-hours.", "These runs were for 6 cuts of its faces together."]}}